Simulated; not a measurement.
{"formula": "Ba2Ir3As4", "space_group": "Fmmm", "property": "electric field gradients and quadrupole couplings", "method": {"name": "r²SCAN", "program": "dft", "known_error": "These runs use's own PAW data, which differ from the ground state's."}, "notes": ["The gradients are for atoms at rest. Vzz is the tensor's principal value of largest size. A coupling is the size of eQVzz/h, for the isotope's tabulated quadrupole moment Q (Stone, IAEA, INDC(NDS)-0833, 2021). A site's number counts its element's sites in the structure's order.", "Spin–orbit coupling is left out, which can move the gradients at and beside Ir. In our tests it moved some heavy elements' by next to nothing, and Bi's in Bi₂Se₃ by over half."], "caution": "Some of these results are doubtful; see the notes after them.", "values": {"sites": {"Ba": {"Vzz_1e21_V_per_m2": 6.67, "asymmetry": 0.61, "isotope": "137Ba", "quadrupole_coupling_size_MHz": 38.0, "highest_NQR_line_MHz": 20.2}, "Ir1": {"Vzz_1e21_V_per_m2": -25.9, "asymmetry": 0.06, "Vzz_axis": "along c", "isotope": "191Ir", "quadrupole_coupling_size_MHz": 512, "highest_NQR_line_MHz": 256}, "Ir2": {"Vzz_1e21_V_per_m2": -15.1, "asymmetry": 0.38, "Vzz_axis": "along c", "isotope": "191Ir", "quadrupole_coupling_size_MHz": 297, "highest_NQR_line_MHz": 152}, "As": {"Vzz_1e21_V_per_m2": -13.7, "asymmetry": 0.01, "isotope": "75As", "quadrupole_coupling_size_MHz": 103, "highest_NQR_line_MHz": 51.5}}}, "structure": {"cell": {"a": 5.91, "b": 10.12, "c": 14.246}, "sites": [["Ba", "8i", 0, 0, 0.3576], ["Ir", "4a", 0, 0, 0], ["Ir", "8e", 0.25, 0.25, 0], ["As", "16m", 0, 0.1649, 0.1267]], "relaxed_in": "r²SCAN", "starting_structure": "a calculated one from the Alexandria database"}, "ground_state": {"method": "r²SCAN", "program": "dft", "energy_above_hull_meV_per_atom": 80, "magnetic_order": "none"}, "notes_on_the_results": {"notes": ["By Löwdin's projections in the DFT code, Ir1's d orbitals hold 7.98 electrons, and dxy + dx²−y² − (dxz + dyz)/2 − dz² is +0.01, with z along the axis of Vzz; Ir2's d orbitals hold 7.98 electrons, and dxy + dx²−y² − (dxz + dyz)/2 − dz² is +0.08, with z along the axis of Vzz. These counts move charge from anions to cations, so they compare only between sites with like neighbours, and to about 0.03 electron. A positive imbalance makes Vzz more positive, but uneven p orbitals, which aren't counted, often outweigh it.", "The gradient at Ir1 and Ir2 is less sure than the known error says.", "At Ba and As, a coarser mesh of k-points may change the gradient by up to a quarter, or by 0.04 × 10²¹ V/m² where it is small."]}, "run_times": {"this_property": ["r²SCAN single point with electric field gradients (9 atoms, 1,920 k-points): 1.8 min on 4 vCPUs (Intel Xeon).", "r²SCAN single point with electric field gradients on a coarser k-mesh as a check (9 atoms, 1,024 k-points): 98 s on 4 vCPUs (Intel Xeon).", "r²SCAN single point (9 atoms, 448 k-points): 65 s on 4 vCPUs (Intel Xeon).", "Together these used 18 vCPU-minutes."]}}